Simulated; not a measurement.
{"property": "migration barrier of a dopant or an impurity", "host": "ZrSiO4", "host_structure": "zircon-type", "guest": "Fe", "defect": "interstitial Fe", "charge": 0, "unpaired_electrons": 2, "choice_of_charge": "A rough first look in r²SCAN tried the charges +3, +2, +1 and 0. This one was taken as the lowest of those over part of the gap. It needn't be the stable one at a given Fermi level.", "definition": "The highest point of the lowest path that was found on which the guest can travel without end in at least one direction, counted from the defect's lowest form (a form is a relaxed local minimum), at a fixed charge and spin. As for diffusion in equilibrium, the path needn't pass through that form, though a guest that starts there has to get out of it first. The guest may take a host atom's site while that atom stays beside it (within 3.3 Å for the lowest form, unless the path has a lower one, and about 4.7 Å on the way, or 0.3 Å more in the larger cell). It leaves out the energy to form the defect, and any trapping at others.", "method": "Plane-wave PAW DFT in our DFT code, on the host's r²SCAN lattice, with the supercell fixed and all atoms free. Forms were relaxed from many starts and joined by climbing-image elastic bands, in r²SCAN at 420 eV, in 96 sites with one mean-value k-point. The search then went on from its low forms and hops in 324 sites with the Γ point. In all it took 77 relaxations and 40 bands in r²SCAN. r²SCAN's barrier is from single points on the deciding structures, at 520 eV with one mean-value k-point. HSE06's adds to each of those the change from r²SCAN to HSE06 in the 96-site cell, where both relaxed the forms and the bands. HSE06 had no search of its own. The number of unpaired electrons was held, and a path on which it changes could be lower. There is no zero-point, thermal, spin–orbit or added dispersion term.", "known_errors": "Against measured barriers of interstitials, r²SCAN missed 13 in covalent semiconductors, mostly silicon, by 0.11 eV on average (at worst 0.75 too low); 5 of H, Li and He in TiO₂, SnO₂ and In₂O₃ by 0.42 eV on average (at worst 1.15 too low); and 10 loosely measured ones, most in nitrides, by 0.43 eV on average (at worst 1.15 too low). HSE06 did about as well. None was of a halogen or in HfO₂, ZrO₂ or Al₂O₃, and a measured barrier can include trapping or be along a harder direction. The search can miss a lower form or path. A second one, with other random starts and twice the effort, moved 3 of 97 barriers by over 0.1 eV. VASP, on the same structures, came within 0.02 eV of 18 r²SCAN barriers of closed-shell defects in hosts with a gap, on average, and 0.11 at worst.", "migration_barrier_eV": {"r2SCAN": 0.4, "HSE06": 0.32}, "r2SCAN_barrier_is_for_travel": "along [0 0 1]", "directions": {"about": "These are r²SCAN's as relaxed, and those by extent count from form A. Directions and planes are in the conventional cell, and stand for their equivalents, which together may span more dimensions than one path does. All but the lowest had a lighter search, and so are upper bounds.", "r2SCAN_barriers_by_extent_of_travel_eV": {"along [0 0 1]": 0.4, "in all three dimensions": 2.64}}, "path": {"about": "Structures and energies here are r²SCAN's as relaxed, before the final single points, and energies count from form A. A letter stands for all of a form's copies by symmetry, and a hop may be taken either way. Up to five of the lowest forms are listed, with those on the path. Other atoms than those named may lie well off their sites.", "forms": {"A": {"r2SCAN_energy_eV": 0.0, "is": "Fe between the sites. Nearest to the guest are 4 O at 2.00 to 2.12 Å and 2 O at 2.47 Å."}, "B": {"r2SCAN_energy_eV": 0.33, "is": "Fe between the sites. Nearest to the guest are 4 O at 1.90 to 2.13 Å."}}, "hops": [{"hop": 1, "between": ["A", "A"], "largest_moves": "Fe by 1.5 Å", "r2SCAN_energies_along_it_eV": [0.0, 0.26, 0.4, 0.11, 0.0], "is_the_highest": true, "its_moments_or_occupations_change_on_the_way": true}], "a_sequence_of_hops_that_repeats": [1], "at_the_highest_saddle": "Nearest to the guest are 5 O at 1.93 to 2.32 Å."}, "r2SCAN_as_relaxed_by_sites_in_the_supercell_eV": {"96": 0.41, "324": 0.4, "96, for the larger cell's form and saddle": 0.41}, "structures": {"about": "The cells are the host's r²SCAN ones. The atoms are those within 4.5 Å of the guest, in Å from it, as r²SCAN relaxed them. The saddle needn't lie beside the lowest form.", "space_group": "I4_1/amd (141)", "conventional_cell_ang": [[6.624, 0.0, 0.0], [0.0, 6.624, 0.0], [0.0, 0.0, 5.988]], "supercell_ang": [[-9.935, 9.935, 8.982], [9.935, -9.935, 8.982], [9.935, 9.935, -8.982]], "lowest_form": ["Fe 0.00 0.00 0.00", "O 0.51 1.91 -0.28", "O 0.51 -1.91 0.29", "O -1.69 -0.46 -1.20", "O -1.69 0.45 1.20", "O 1.66 -0.45 -1.77", "O 1.66 0.45 1.78", "Zr -1.68 1.71 -0.78", "Zr -1.68 -1.71 0.78", "Si 1.76 -1.73 -0.76", "Si 1.76 1.73 0.76", "O -0.40 1.67 -2.67", "O -0.40 -1.67 2.68", "Si -1.64 -1.69 -2.25", "Si -1.64 1.69 2.26", "Zr 1.70 1.69 -2.26", "Zr 1.70 -1.69 2.26", "O 2.94 1.67 -0.33", "O 2.94 -1.67 0.34", "O -1.66 -2.91 -1.19", "O -1.66 2.91 1.19", "O -0.40 -1.68 -3.30", "O -0.40 1.68 3.31", "O 1.78 -2.90 -1.87", "O 1.78 2.90 1.87", "O -3.77 1.66 -0.34", "O -3.77 -1.66 0.35", "O -2.86 1.68 -2.70", "O -2.86 -1.68 2.70", "O -1.62 3.80 -1.17", "O -1.62 -3.80 1.17", "Si -1.62 1.66 -3.75", "Si -1.62 -1.66 3.75", "Zr 1.69 -1.67 -3.76", "Zr 1.69 1.67 3.76"], "highest_saddle": ["Fe 0.00 0.00 0.00", "O -1.76 -0.30 -0.74", "O 0.66 1.93 0.21", "O 0.70 -1.73 0.86", "O 1.83 -0.34 -1.25", "O -1.51 0.57 1.67", "Zr -1.58 1.89 -0.26", "Si 1.93 -1.63 -0.23", "Zr -1.54 -1.60 1.30", "Si -1.52 -1.56 -1.75", "O -0.26 1.80 -2.17", "Si 1.88 1.81 1.28", "O 1.82 0.55 2.31", "Zr 1.85 1.82 -1.74", "O -0.27 -1.52 -2.80", "O -1.49 -2.76 -0.65", "O -0.26 -1.53 3.18", "O 3.08 1.78 0.19", "O 3.12 -1.56 0.85", "Si -1.49 1.79 2.75", "O 1.91 -2.78 -1.34", "Zr 1.86 -1.56 2.78", "O -1.53 3.03 1.71", "O -2.73 1.87 -2.19", "Si -1.48 1.80 -3.23", "Zr 1.83 -1.55 -3.24", "O -3.62 -1.57 0.87", "O -3.65 1.79 0.17", "O 1.83 0.56 -3.63", "O -0.26 1.79 3.82", "O -2.71 -1.60 -2.85", "O 1.89 3.01 2.37", "O -1.44 3.96 -0.65", "O -1.47 -3.67 1.69", "O -2.71 -1.53 3.22"]}, "warnings_in_any_run_including_those_set_aside": {"cutoff_below_recommended": "The cutoff of 420 eV is below the recommended 500 eV.", "changed_orbitals": "An atom's p, d or f electrons moved to other orbitals or atoms between two SCF runs.", "changed_spin": "The magnetic moment of an atom or the cell changed by 0.3 Bohr magnetons between two SCF runs.", "neb_electronic_states": "The barrier may be based on energies from two different electronic states.", "barrier_in_doubt": "The path is highest at an end point, so it has no barrier, to the accuracy of force_tolerance.", "neb_end_point": "The last end point is at least 0.189 eV higher than another geometry on the same side of the energy maximum, so the barrier from this end point is underestimated."}, "run_times": ["a first look at one charge, with several r²SCAN relaxations side by side, in our DFT code (97 atoms): 790 s on 16 vCPUs (AMD EPYC).", "a stretch of the search, which is many r²SCAN relaxations and elastic bands, in our DFT code, 3 runs (97 atoms): 1,045 to 6,293 s each on 16 vCPUs (AMD EPYC).", "r²SCAN single point, in our DFT code, 4 runs (97 atoms): 13 to 26 s each on 16 vCPUs (AMD EPYC).", "a stretch of the search, which is many r²SCAN relaxations and elastic bands, in our DFT code (325 atoms): 3,088 s on 32 vCPUs (AMD EPYC).", "r²SCAN single point, at the higher cutoff and on the finer mesh, in our DFT code, 2 runs (325 atoms): 221 to 313 s each on 16 vCPUs (AMD EPYC).", "relaxations in r²SCAN and then in HSE06, in our DFT code (97 atoms): 280 s on 16 vCPUs (AMD EPYC).", "elastic bands in r²SCAN and then in HSE06, with their ends' relaxations, in our DFT code (97 atoms): 1,826 s on 16 vCPUs (AMD EPYC).", "HSE06 single point, in our DFT code (97 atoms): 180 s on 16 vCPUs (AMD EPYC)."]}